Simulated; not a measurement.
{"formula": "Cu7PSe6", "space_group": "Pna2_1", "property": "a calculation that gave no result", "of": {"calculation": "the study of a defect", "settings": {"put": "vacancy", "on": "Se", "light": true}}, "method": {"name": "the study of a defect, for the crystal as relaxed in r²SCAN", "program": "VASP 6.6.1"}, "notes": ["The remaining notes are on the crystal's structure and ground state.", "r²SCAN puts Cu's and Ag's filled d levels too high, so such a compound's gap is typically 0.6 to 1.1 eV too narrow, and can close."], "caution": "The crystal's structure or ground state is in some doubt; see the notes after the results.", "structure": {"cell": {"a": 14.366, "b": 7.136, "c": 10.059}, "sites": [["Cu", "4a", 0.0391, 0.073, 0], ["Cu", "4a", 0.0585, 0.4499, 0.3356], ["Cu", "4a", 0.1168, 0.7088, 0.1833], ["Cu", "4a", 0.152, 0.0264, 0.2825], ["Cu", "4a", 0.2138, 0.7242, 0.6672], ["Cu", "4a", 0.2317, 0.411, 0.9656], ["Cu", "4a", 0.2342, 0.5446, 0.4261], ["P", "4a", 0.1272, 0.2479, 0.6676], ["Se", "4a", 0.0076, 0.2489, 0.5274], ["Se", "4a", 0.1113, 0.7672, 0.4202], ["Se", "4a", 0.12, 0.506, 0.7912], ["Se", "4a", 0.1287, 0.9947, 0.7937], ["Se", "4a", 0.1217, 0.2815, 0.1459], ["Se", "4a", 0.2531, 0.2467, 0.5397]], "relaxed_in": "r²SCAN", "starting_structure": "a measured one from the Crystallography Open Database"}, "ground_state": {"method": "r²SCAN", "program": "our DFT code", "energy_above_hull_meV_per_atom": 66, "magnetic_order": "none"}, "notes_on_the_results": {"notes": ["The permittivity, which a charged cell's correction needs, couldn't be calculated. A run of the perturbation theory didn't finish.", "The remaining notes are on the crystal's structure and ground state.", "Learned potentials relaxed some other structures of this formula and put them higher, and DFT didn't calculate them, so one may still be lower."]}, "run_times": {"this_calculation": ["Our DFT code, r²SCAN single point (56 atoms, 12 k-points): 25 s on 16 vCPUs (AMD EPYC).", "Our DFT code, HSE06 single point, 2 runs (56 atoms, 4 k-points): 7.0 to 7.8 min each on 32 vCPUs (AMD EPYC).", "Our DFT code, HSE06 single point with band energies (56 atoms, 4 k-points, bands at 4 k-points): 14 min on 32 vCPUs (AMD EPYC).", "Our DFT code, r²SCAN single point with band energies (56 atoms, 16 k-points, bands at 4 k-points): 35 s on 16 vCPUs (AMD EPYC).", "Our DFT code, r²SCAN DFPT permittivity and Born charges with their ground state (56 atoms, 12 k-points): 2.3 h on 16 vCPUs (AMD EPYC).", "Our DFT code, r²SCAN DFPT Γ-point phonons with their ground state, unfinished (56 atoms, 12 k-points): 20 h on 16 vCPUs (AMD EPYC)."]}}